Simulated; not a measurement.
{"material": "amorphous Sr₀.₇Si₀.₃O₀.₇₉N₀.₃₄ on GaN", "family": "amorphous insulators on GaN and silicon carbide", "design": {"channel": "GaN", "host": "Sr", "guest": "Si", "share": 0.3, "nitrogen": 0.3}, "what": "one cell of amorphous Sr₀.₇Si₀.₃O₀.₇₉N₀.₃₄", "formula": "Sr37N18O42Si16", "method": "Quenched from the melt with the learned potential PET-MAD, which also gave the vibrations, and relaxed with its cell in r²SCAN (our DFT code). The gap with vibrations is from one snapshot, so its difference from the gap at rest is noisy. A gap is at Γ. It passes over one filled level for every 20 anions, and up to as many empty ones that are spread over fewer than ten atoms. The optical permittivity is from r²SCAN in VASP.", "check_against_measurements": {"summary": "Barriers for holes were compared with 18 photoemission values from three groups, mostly of simple oxides on GaN. A change of insulator within one group's values was 0.63 eV off, against 1.03 eV for predicting no change, but among the metal oxides alone it was hardly better than predicting no change. Barriers for electrons failed the same check (1.6 eV off, no better than no change), and oxynitrides, the interface's own dipole and the other properties are unchecked.", "properties": {"barrier for holes": {"bar": "missed, with an error in a change of 0.63 eV, where 0.5 was allowed and predicting no change gives 1.03", "least_change_taken_as_resolved": "0.65 eV"}}, "failed": {"barrier for electrons": "an error in a change of 1.63 eV, against a bar of 0.50 and 1.60 for predicting no change"}}, "known_limit": "Against 12 measured cases on GaN and SiC, ten of this method's conduction edges were within about 0.8 eV, as often high as low. MgO's was about 3 eV too low, and that of an oxide of Al and Ti 1.5 eV too high. So a change in the barrier for electrons between insulators was no better than predicting none.", "caveats": ["By our own rule, a cell is partly crystallised if its cations' strongest Bragg peak is over half a perfect crystal's. Glassy ones have 0.15 to 0.4 of it, and some lie between.", "The hybrid's gaps of these glasses can miss those of real films by about 2 eV either way. Silica's is 9.9 eV against a measured 8.9 (Afanas'ev and Stesmans, 2000), and MgO's barriers on GaN are 2.3 eV for holes and 0.1 for electrons, against a measured 1.2 and 2.8 (Supardan and colleagues, 2019)."], "quench_ps": 13.8, "partly_crystallised": false, "gap_ev": {"r2scan": 2.316, "hse06": 3.083, "dielectric_dependent_pbe0": 4.154, "dielectric_dependent_pbe0_with_vibrations": 4.023}, "cations": {"Si": {"anions_around": 3.812, "median_bond_angstrom": 1.67}, "Sr": {"anions_around": 5.757, "median_bond_angstrom": 2.591}}, "largest_force_left_ev_angstrom": 0.043, "structure_from_learned_potential": {"lattice_angstrom": [[12.411, 0.0, 0.0], [0.0, 12.411, 0.0], [0.0, 0.0, 12.411]], "sites_fractional": [["Sr", 0.6296, 0.2932, 0.5434], ["Si", 0.9857, 0.6066, 0.5783], ["Si", 0.2298, 0.4553, 0.8709], ["Si", 0.2114, 0.2259, 0.2386], ["Sr", 0.7217, 0.6561, 0.2096], ["O", 0.8384, 0.3744, 0.6706], ["O", 0.1576, 0.0308, 0.558], ["N", 0.8376, 0.3088, 0.4688], ["Sr", 0.766, 0.5349, 0.4679], ["Sr", 0.0844, 0.8605, 0.5247], ["O", 0.4854, 0.0598, 0.8182], ["N", 0.0276, 0.2701, 0.6048], ["Si", 0.4921, 0.072, 0.9485], ["O", 0.6849, 0.8674, 0.2043], ["O", 0.3889, 0.7129, 0.7315], ["O", 0.5388, 0.6748, 0.219], ["O", 0.3284, 0.2873, 0.2299], ["O", 0.748, 0.8051, 0.8224], ["O", 0.7505, 0.5015, 0.0975], ["Si", 0.6967, 0.6871, 0.8692], ["O", 0.3168, 0.4627, 0.7701], ["Sr", 0.1023, 0.9655, 0.2152], ["Si", 0.8099, 0.4889, 0.9827], ["Si", 0.0735, 0.8984, 0.9296], ["Sr", 0.532, 0.8545, 0.8042], ["Sr", 0.7115, 0.7602, 0.6148], ["Sr", 0.4286, 0.4003, 0.3738], ["N", 0.1684, 0.9522, 0.0152], ["Sr", 0.5209, 0.7398, 0.4011], ["Si", 0.4514, 0.5819, 0.1961], ["O", 0.1418, 0.5807, 0.2149], ["Sr", 0.4082, 0.2773, 0.8111], ["Sr", 0.262, 0.4467, 0.1337], ["O", 0.2433, 0.4008, 0.4597], ["O", 0.8887, 0.9047, 0.5544], ["N", 0.7893, 0.0877, 0.009], ["N", 0.567, 0.182, 0.988], ["Sr", 0.7033, 0.4674, 0.7627], ["N", 0.7181, 0.0347, 0.3606], ["Sr", 0.5568, 0.0307, 0.5041], ["O", 0.9407, 0.467, 0.0037], ["Sr", 0.2106, 0.1987, 0.4861], ["N", 0.6088, 0.6426, 0.7734], ["Sr", 0.2214, 0.6615, 0.3837], ["Sr", 0.6842, 0.1749, 0.7958], ["N", 0.6345, 0.0869, 0.1808], ["O", 0.7119, 0.7122, 0.416], ["O", 0.0943, 0.9153, 0.8001], ["N", 0.7995, 0.5989, 0.9017], ["Sr", 0.2064, 0.7436, 0.7772], ["Sr", 0.0786, 0.1081, 0.7115], ["O", 0.5618, 0.3442, 0.7225], ["O", 0.0622, 0.7677, 0.9462], ["O", 0.3819, 0.6229, 0.0918], ["O", 0.5787, 0.4762, 0.4942], ["O", 0.9951, 0.1716, 0.9691], ["Sr", 0.3272, 0.023, 0.6802], ["Sr", 0.7961, 0.861, 0.0391], ["O", 0.111, 0.4202, 0.8277], ["Sr", 0.3137, 0.96, 0.415], ["O", 0.5886, 0.9808, 0.9928], ["O", 0.9792, 0.4745, 0.5421], ["O", 0.3798, 0.6726, 0.5219], ["N", 0.7767, 0.2524, 0.2528], ["O", 0.6814, 0.1216, 0.6151], ["Sr", 0.1628, 0.4299, 0.6335], ["Sr", 0.8926, 0.9076, 0.7483], ["O", 0.3733, 0.5737, 0.3004], ["Si", 0.6863, 0.1563, 0.294], ["Sr", 0.4703, 0.5352, 0.6446], ["Sr", 0.9266, 0.289, 0.1121], ["N", 0.5004, 0.9418, 0.306], ["O", 0.7684, 0.3739, 0.9278], ["N", 0.11, 0.2988, 0.1955], ["Sr", 0.8449, 0.0981, 0.5308], ["O", 0.581, 0.2176, 0.3495], ["O", 0.6277, 0.7294, 0.9782], ["Si", 0.9234, 0.3481, 0.5722], ["Sr", 0.8324, 0.8486, 0.3609], ["Sr", 0.9465, 0.3111, 0.8225], ["Sr", 0.4346, 0.1218, 0.2175], ["O", 0.955, 0.9572, 0.9561], ["N", 0.2237, 0.1027, 0.2866], ["O", 0.2698, 0.834, 0.6068], ["Sr", 0.1954, 0.1808, 0.9718], ["N", 0.372, 0.0517, 0.0139], ["N", 0.8782, 0.4593, 0.2984], ["O", 0.1732, 0.8468, 0.3388], ["O", 0.0706, 0.619, 0.6792], ["O", 0.2794, 0.3666, 0.9548], ["N", 0.4965, 0.8537, 0.5934], ["Si", 0.8322, 0.3416, 0.3382], ["Si", 0.6607, 0.0913, 0.0457], ["Si", 0.3008, 0.9399, 0.9848], ["Sr", 0.9605, 0.5898, 0.167], ["N", 0.8821, 0.1015, 0.7952], ["O", 0.8641, 0.6382, 0.612], ["O", 0.0389, 0.6627, 0.4732], ["O", 0.3839, 0.1173, 0.5242], ["N", 0.3534, 0.8249, 0.9456], ["O", 0.4968, 0.461, 0.1762], ["Si", 0.9004, 0.0859, 0.9282], ["Si", 0.629, 0.9692, 0.2676], ["O", 0.8886, 0.7659, 0.1862], ["Sr", 0.6342, 0.3474, 0.108], ["Si", 0.3886, 0.7716, 0.6105], ["Sr", 0.0779, 0.4369, 0.3552], ["Sr", 0.4371, 0.6265, 0.9037], ["Sr", 0.0016, 0.5945, 0.8645], ["Sr", 0.5067, 0.8271, 0.1042], ["Sr", 0.2085, 0.7111, 0.0757], ["O", 0.218, 0.5766, 0.9247], ["O", 0.2446, 0.168, 0.7876]]}, "structure_after_r2scan": {"lattice_angstrom": [[12.375, -0.101, -0.05], [-0.101, 12.381, -0.148], [-0.05, -0.148, 12.459]], "sites_fractional": [["Sr", 0.6196, 0.2884, 0.5411], ["Si", 0.9886, 0.608, 0.5785], ["Si", 0.2268, 0.458, 0.8707], ["Si", 0.21, 0.2248, 0.2412], ["Sr", 0.7229, 0.6563, 0.2109], ["O", 0.8395, 0.3748, 0.6719], ["O", 0.1622, 0.0319, 0.5605], ["N", 0.8362, 0.3094, 0.4684], ["Sr", 0.7681, 0.5343, 0.4678], ["Sr", 0.0866, 0.8606, 0.5235], ["O", 0.4847, 0.0605, 0.8197], ["N", 0.0259, 0.2694, 0.6039], ["Si", 0.4934, 0.0731, 0.9497], ["O", 0.6861, 0.8661, 0.2046], ["O", 0.389, 0.714, 0.7304], ["O", 0.541, 0.6755, 0.2157], ["O", 0.3276, 0.2862, 0.228], ["O", 0.7481, 0.8026, 0.822], ["O", 0.7529, 0.5015, 0.097], ["Si", 0.6944, 0.6853, 0.8671], ["O", 0.3171, 0.4636, 0.7732], ["Sr", 0.0964, 0.965, 0.2144], ["Si", 0.8085, 0.4888, 0.9806], ["Si", 0.0733, 0.9, 0.93], ["Sr", 0.5341, 0.8561, 0.8079], ["Sr", 0.7041, 0.7534, 0.617], ["Sr", 0.4286, 0.4048, 0.3708], ["N", 0.1682, 0.9553, 0.0172], ["Sr", 0.5196, 0.7379, 0.3986], ["Si", 0.4516, 0.5821, 0.1927], ["O", 0.1413, 0.5783, 0.2154], ["Sr", 0.4064, 0.2802, 0.8182], ["Sr", 0.2595, 0.4452, 0.1353], ["O", 0.2452, 0.4004, 0.4593], ["O", 0.8943, 0.9101, 0.5529], ["N", 0.793, 0.0872, 0.0129], ["N", 0.5724, 0.1818, 0.9904], ["Sr", 0.7003, 0.4642, 0.7606], ["N", 0.7173, 0.0366, 0.3614], ["Sr", 0.5589, 0.0246, 0.5054], ["O", 0.9397, 0.4675, 1.0], ["Sr", 0.2153, 0.1987, 0.4887], ["N", 0.6071, 0.6382, 0.7697], ["Sr", 0.2218, 0.663, 0.3818], ["Sr", 0.6823, 0.1762, 0.7974], ["N", 0.6345, 0.0822, 0.1802], ["O", 0.7121, 0.7105, 0.4155], ["O", 0.0958, 0.9171, 0.8018], ["N", 0.7967, 0.5991, 0.9028], ["Sr", 0.2082, 0.7475, 0.7782], ["Sr", 0.0787, 0.109, 0.712], ["O", 0.5554, 0.3425, 0.7206], ["O", 0.0604, 0.7693, 0.9445], ["O", 0.3808, 0.6203, 0.0897], ["O", 0.5806, 0.4756, 0.4965], ["O", 0.9962, 0.1731, 0.9656], ["Sr", 0.33, 0.0255, 0.6805], ["Sr", 0.7981, 0.8585, 0.0395], ["O", 0.1084, 0.422, 0.8238], ["Sr", 0.3134, 0.9621, 0.4134], ["O", 0.5886, 0.9799, 0.9896], ["O", 0.979, 0.4747, 0.5442], ["O", 0.3799, 0.6715, 0.5206], ["N", 0.7791, 0.2496, 0.2506], ["O", 0.6796, 0.1247, 0.6165], ["Sr", 0.1627, 0.4317, 0.6333], ["Sr", 0.895, 0.9017, 0.7465], ["O", 0.3754, 0.5771, 0.298], ["Si", 0.6871, 0.1555, 0.293], ["Sr", 0.4664, 0.5336, 0.6431], ["Sr", 0.9257, 0.2884, 0.1105], ["N", 0.5001, 0.9386, 0.3056], ["O", 0.7644, 0.3731, 0.9241], ["N", 0.108, 0.2956, 0.1972], ["Sr", 0.8465, 0.1031, 0.5396], ["O", 0.5819, 0.2198, 0.3447], ["O", 0.624, 0.7294, 0.9738], ["Si", 0.9228, 0.3488, 0.5731], ["Sr", 0.8313, 0.8523, 0.3638], ["Sr", 0.9447, 0.3105, 0.8228], ["Sr", 0.4355, 0.1214, 0.2196], ["O", 0.9544, 0.9575, 0.9546], ["N", 0.222, 0.1034, 0.2916], ["O", 0.2743, 0.8357, 0.6062], ["Sr", 0.1954, 0.1804, 0.9751], ["N", 0.3736, 0.0552, 0.0153], ["N", 0.8786, 0.4583, 0.3], ["O", 0.1711, 0.8476, 0.337], ["O", 0.0743, 0.6224, 0.6792], ["O", 0.2741, 0.371, 0.9551], ["N", 0.5038, 0.8496, 0.5959], ["Si", 0.8325, 0.34, 0.3387], ["Si", 0.6631, 0.0898, 0.0465], ["Si", 0.3009, 0.9418, 0.9873], ["Sr", 0.9595, 0.589, 0.1683], ["N", 0.8788, 0.0972, 0.7942], ["O", 0.8681, 0.6433, 0.6119], ["O", 0.0422, 0.6595, 0.4731], ["O", 0.3897, 0.1176, 0.5249], ["N", 0.352, 0.8255, 0.9484], ["O", 0.4964, 0.4607, 0.1748], ["Si", 0.8995, 0.0849, 0.9269], ["Si", 0.6291, 0.968, 0.2674], ["O", 0.8922, 0.7688, 0.1885], ["Sr", 0.635, 0.3466, 0.111], ["Si", 0.3911, 0.7712, 0.6104], ["Sr", 0.0768, 0.4356, 0.3569], ["Sr", 0.435, 0.6261, 0.9008], ["Sr", 0.9993, 0.5953, 0.861], ["Sr", 0.5064, 0.8255, 0.103], ["Sr", 0.2084, 0.7108, 0.0741], ["O", 0.215, 0.581, 0.922], ["O", 0.2455, 0.1676, 0.7905]]}, "run_times": ["r²SCAN and HSE06 on the channel's crystal in our DFT code (4 atoms): 11 s on 16 vCPUs (Intel Xeon).", "melt, quench and vibrations of the glass with PET-MAD, 6 runs (113 atoms): 2,794 to 3,001 s each on 4 vCPUs (AMD EPYC).", "r²SCAN relaxation of the glass in our DFT code, 6 runs (113 atoms): 117 to 831 s each on 16 vCPUs (AMD EPYC, Intel Xeon).", "levels of the glass in our DFT code, once with HSE06 and twice with dielectric-dependent PBE0, 6 runs (113 atoms): 263 to 908 s each on 16 vCPUs (AMD EPYC, Intel Xeon).", "melt and quench of the insulator on the channel with PET-MAD, 10 runs (289 atoms): 838 to 3,584 s each on 16 vCPUs (AMD EPYC, Intel Xeon).", "r²SCAN relaxation of the stack in our DFT code, 10 runs (379 atoms): 391 to 1,205 s each on 16 vCPUs (AMD EPYC, Intel Xeon)."]}